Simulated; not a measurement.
{"formula": "NaOsO3", "space_group": "Pnma", "property": "relaxed structure and ground state", "method": {"name": "MS2", "program": "VASP 6.6.1", "in_general": "The crystal is relaxed with density functional theory in VASP, a plane-wave PAW code, using MS2, a meta-GGA functional, with spin. DFT starts from a learned potential's guess (PET-MAD or PET-OMat) where that lies near the starting structure, and from the starting structure too where the guess goes far. A few collinear magnetic orders are tried wherever a moment survives, and the relaxation keeps the starting symmetry unless such an order lowers it. All this is at 0 K, for perfectly ordered crystals, without zero-point energy, spin–orbit coupling, a Hubbard U or long-range dispersion forces. VASP gives the energies, forces and stresses, and our own optimiser moves the atoms and the cell, with the stress corrected for the finite cutoff. In our tests, runs on one structure settled in states up to 0.17 eV per atom apart, and volumes were up to 8% too small."}, "structure": {"cell": {"a": 5.367, "b": 7.548, "c": 5.31}, "sites": [["Na", "4c", 0.0392, 0.25, 0.4896], ["Os", "4a", 0, 0, 0], ["O", "4c", 0.4886, 0.25, 0.5848], ["O", "8d", 0.2089, 0.5428, 0.7074]], "relaxed_in": "MS2", "starting_structure": "a calculated one from the Materials Project", "before_relaxation": {"space_group": "Pnma", "cell": {"a": 5.4, "b": 7.564, "c": 5.301}, "sites": [["Na", "4c", 0.0426, 0.25, 0.4888], ["Os", "4a", 0, 0, 0], ["O", "4c", 0.4769, 0.25, 0.5874], ["O", "8d", 0.2069, 0.5451, 0.7044]]}}, "values": {"volume_Å3_per_atom": 10.76, "density_g_per_cm3": 8.07, "formation_energy_eV_per_atom": -1.244, "band_gap_eV": 0.32, "least_direct_gap_eV": 0.43, "magnetic_order": "antiferromagnetic", "net_spin_moment_μB_per_formula_unit": 0.0, "largest_atomic_spin_moment_μB": 0.9}, "notes_on_the_results": {"notes": ["Relaxed NaOsO₃: space group Pnma, 20 atoms in the primitive cell, 10.76 Å³ per atom, 8.07 g/cm³", "Neighbours: Na has 10 O (8 at 2.28 to 2.66 and 2 at 3.00 to 3.06 Å) [2 more O at 3.26 Å]. Os has 6 O at 1.94 Å [OsO₆ octahedron]. O1 has 2 Os at 1.94 Å (153° apart) and 4 Na (2 at 2.28 to 2.46 and 2 at 3.00 to 3.06 Å). O2 has 2 Os at 1.94 Å (153° apart) and 3 Na (1 at 2.31, 1 at 2.55 and 1 at 2.66 Å). The shortest Na–Os distance is 3.11 Å, Na–Na 3.70 Å and Os–Os 3.77 Å.", "Formation energy: −1.244 eV per atom, from bcc Na (space group Im-3m), hcp Os (space group P6_3/mmc) and O₂ molecules.", "Magnetism: antiferromagnetic, with no net moment. Spins are opposed in all of the Os–Os pairs at 3.77 Å and in none at 5.31 Å. The spins form alternating (110) layers, 2.2 Å apart. The pairs that O bridges at over 140° are Os–O–Os at 3.77 Å (153°), all opposed. The moments within atomic spheres, whose radii are about 0.4 of each atom's shortest bond and so grow with it, are Os ±0.90 μB.", "This is the lowest state found from 21 collinear starts. On the structure to which parallel spins first relaxed, rougher runs with fewer k-points give the states these energies in meV per Os, by the share of Os–Os pairs that are opposed: this order (all at 3.77 Å, none at 5.30 Å and none at 5.34 Å), −112; 5/6 at 3.77 Å, none at 5.30 Å and half at 5.34 Å, −49; 2/3 at 3.77 Å, all at 5.30 Å and half at 5.34 Å (0.6 μB on Os), −27; 2/3 at 3.77 Å, none at 5.30 Å and all at 5.34 Å (0.7 μB on Os), −26; parallel (0.5 μB on Os), 0. With each relaxed and with the full k-points, this state lies 111 meV per Os below parallel spins. The list leaves out further states, from −16.9 up. In the list, the states at −49, −27, −26 and 0 are metals.", "Parallel spins gain 24 meV per Os over the state without moments, to which they first led, when they are relaxed from the opposed order's symmetrised structure and larger moments. That shifts atoms by up to 0.05 Å, and the gain includes any tilts or other moves that come with it. The comparison of the orders is with that state.", "Band gap (MS2): 0.32 eV, indirect, from a point near k = (0, 0.21, 0.24) to a point near k = (0.26, 0.03, 0.26). The least direct gap is 0.43 eV, at a point near k = (0.26, 0.03, 0.26). Here k is in the reciprocal axes of the conventional cell."]}, "run_times": {"this_calculation": ["VASP, MS2 single point, 8 runs (20 atoms, light settings): from 4.2 min (72 k-points) to 85 min (64 k-points, spin-polarised) on 4 vCPUs (AMD EPYC), summing to 3.6 h.", "VASP, MS2 single point, 21 runs (spin-polarised): from 4.3 min to 66 min (both of those: 20 atoms, 72 k-points, light settings) on 16 vCPUs, summing to 7.3 h.", "The learned potential PET-OMat, finite-difference Hessian to precondition DFT's relaxation, 12 runs: from 10 s (20 atoms) to 17 s (40 atoms) on 4 vCPUs (AMD EPYC), summing to 2.5 min.", "VASP, MS2 relaxation, 5 runs (20 atoms, spin-polarised): from 15 min (54 k-points, 5 steps) to 36 min (96 k-points, 5 steps) on 16 vCPUs (AMD EPYC), summing to 2.3 h.", "VASP, MS2 relaxation, 7 runs (spin-polarised): from 21 min (20 atoms, 216 k-points, 3 steps) to 2.6 h (40 atoms, 50 k-points, 7 steps) on 32 vCPUs, summing to 7.9 h.", "VASP, MS2 single point with band energies (20 atoms, 96 k-points, bands at 366 k-points, spin-polarised): 31 min on 16 vCPUs (Intel Xeon).", "Together these used 428 vCPU-hours."]}}